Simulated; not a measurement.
{"material": "amorphous Zr₉₀Ti₁₀ oxide", "nominal_atomic_percent": {"O": 66.67, "Ti": 3.33, "Zr": 30.0}, "how_its_cells_were_made": "The learned potential PET-MAD-S 1.6 cooled 6 melts of about 100 atoms (starting temperature 3500 to 4200 K) at 80 to 280 K/ps, with its pressure corrected to DFT's, to 45% of their starting temperature, and then to 300 K in a few ps. VASP, in r²SCAN+rVV10 without spin, then relaxed each glass's atoms and volume at 0 K. Springs kept the hot anions from pairing. So fast a quench leaves more disorder than a real glass has, and the composition may really crystallise or unmix.", "cell": "Number 2 of 6. One cell's values scatter about the glass's.", "atoms_in_the_cell": {"O": 68, "Ti": 4, "Zr": 30}, "structure": {"method": "A learned potential's quench, last relaxed in r²SCAN+rVV10 by our DFT code.", "cubic_cell_side_angstrom": 10.737, "positions_angstrom": {"O": [[10.62, 7.99, 1.21], [2.74, 3.23, 0.71], [7.09, 5.45, 4.51], [2.11, 9.8, 4.56], [4.36, 5.24, 10.39], [1.49, 0.27, 6.82], [8.63, 10.6, 5.89], [8.13, 1.7, 0.33], [7.45, 0.46, 8.41], [6.8, 1.58, 5.91], [6.65, 7.23, 10.6], [7.94, 2.99, 2.91], [4.91, 7.77, 8.4], [7.11, 9.88, 10.62], [0.37, 4.6, 10.08], [4.24, 7.27, 1.28], [2.57, 3.8, 5.68], [7.04, 8.61, 5.11], [9.82, 8.88, 4.28], [1.61, 8.25, 9.94], [5.32, 6.21, 6.1], [8.99, 6.4, 10.69], [4.51, 0.32, 1.29], [7.72, 8.59, 8.11], [0.04, 3.74, 3.77], [4.2, 3.05, 8.96], [10.12, 9.88, 9.45], [4.8, 0.6, 9.13], [4.55, 9.13, 10.38], [10.07, 6.03, 4.97], [8.23, 6.47, 6.79], [6.92, 7.62, 2.42], [5.97, 5.19, 1.79], [3.51, 1.59, 6.53], [6.84, 3.04, 8.11], [4.13, 6.29, 3.57], [2.38, 1.71, 3.83], [1.27, 6.67, 3.18], [7.57, 4.27, 0.26], [8.92, 4.67, 8.55], [4.68, 9.09, 3.08], [2.19, 6.8, 5.52], [10.6, 9.06, 6.7], [2.16, 5.97, 0.45], [2.77, 8.85, 7.48], [7.36, 0.17, 3.03], [9.76, 10.58, 1.0], [9.51, 1.89, 8.91], [2.01, 0.05, 9.79], [2.73, 6.02, 8.49], [8.94, 5.84, 2.49], [5.37, 10.35, 6.86], [10.32, 2.73, 1.25], [4.98, 3.29, 2.98], [6.39, 5.54, 8.46], [0.51, 4.39, 6.73], [5.21, 3.5, 6.11], [10.27, 6.86, 8.4], [1.91, 0.89, 1.41], [10.39, 1.73, 6.15], [2.48, 4.28, 3.11], [10.53, 0.92, 3.45], [4.63, 0.64, 4.42], [2.15, 9.16, 2.12], [5.48, 2.62, 0.47], [8.55, 3.79, 6.04], [4.22, 8.38, 5.35], [1.69, 2.67, 8.75]], "Ti": [[6.41, 3.34, 1.84], [9.85, 5.41, 7.2], [7.47, 6.25, 1.2], [8.56, 0.21, 9.97]], "Zr": [[8.94, 1.18, 2.23], [8.54, 1.75, 7.04], [5.91, 9.57, 8.83], [1.3, 5.13, 4.74], [1.28, 2.72, 2.36], [5.34, 1.74, 7.49], [7.94, 6.74, 8.97], [5.68, 8.98, 1.29], [3.99, 2.79, 4.64], [6.71, 4.75, 6.55], [3.81, 5.25, 1.78], [9.38, 3.37, 10.26], [5.87, 7.11, 4.3], [10.16, 7.37, 3.07], [3.4, 10.24, 6.13], [8.87, 4.45, 4.08], [5.85, 4.01, 9.71], [6.58, 10.63, 4.83], [2.84, 7.91, 3.73], [1.03, 9.58, 8.31], [3.68, 7.01, 6.92], [3.63, 7.33, 10.08], [1.5, 2.45, 6.87], [0.03, 10.62, 5.18], [3.51, 1.33, 10.54], [0.87, 9.87, 0.63], [2.45, 4.32, 9.68], [8.72, 8.47, 6.3], [0.29, 6.65, 10.38], [3.25, 0.06, 2.83]]}}, "density": {"method": "The volume that VASP's r²SCAN+rVV10 gave after the learned potential's quench.", "known_error": "It was 4% from the measured density (root mean square) in 45 oxide glasses and dense films.", "g_per_cm3": 5.39}, "thermal_conductivity": {"method": "Calculated by the harmonic theory of Allen and Feldman, in r²SCAN+rVV10 without spin, by our plane-wave PAW DFT code. That relaxed the cell's atoms again at its volume, to 0.003 eV/Å, and found its force constants by perturbation theory, at 500 eV and Γ. They were interpolated to 4×4×4 wavevectors, with the long-ranged forces of the Born charges. A mode's diffusivity sums its couplings to the others by the heat flux, and we gave that sum's delta function a Gaussian's standard deviation of 1.1 meV, which is four spacings of the lower half of the modes. The modes have Bose–Einstein statistics, and the structure is frozen at every temperature. Anharmonicity, the long free paths of sound waves, any electrons' heat and a film's interfaces are left out.", "known_error": "It usually reads low, and it failed its check on films. For about 55 bulk oxide glasses at room temperature, it gave a median 0.8 of the measured value, and 0.65 to 1.1 for eight in ten. About a quarter of those were measured as diffusivities, which we multiplied by our own heat capacities. For 19 oxide and nitride films the median was 0.8 too, but that range was 0.5 to 1.6, and it predicted the changes between one laboratory's films no better than assuming none. In–Zn and In–Ga–Zn oxides read 0.45 to 0.75, and no oxide of Hf or Zr could be checked. Other temperatures are nearly unchecked, and the cold values can be much lower still, as Si₃N₄'s was at 100 K.", "at_300_k_w_per_m_k": 1.09, "along_x_y_and_z_at_300_k_w_per_m_k": [1.08, 1.1, 1.09], "by_temperature_w_per_m_k": {"100 K": 0.508, "150 K": 0.734, "200 K": 0.897, "250 K": 1.01, "300 K": 1.09, "400 K": 1.19, "500 K": 1.24, "600 K": 1.27}}, "dielectric_response": {"method": "Perturbation theory in r²SCAN+rVV10 by our DFT code, on a shifted 2×2×2 mesh, with the ions' part from the harmonic modes at Γ. One soft mode can dominate that part in a cell.", "known_error": "These weren't themselves checked against measurements. In 356 oxide cells both constants were a median 2% above those of a method in VASP, whose static constant erred by about 25% against measured oxides. That one was 1.6 to 1.8 times too high for five of nine films with much La or Zr, and only 0.4 to 0.6 of the four highest measured constants, those of Nb₂O₅, SrTa₂O₆, LaLuO₃ and a bismuth borate.", "electronic_dielectric_constant": 4.86, "static_dielectric_constant": 23.7, "mean_born_charges_e": {"O": -2.6, "Ti": 4.82, "Zr": 5.25}}, "notes_on_the_results": {"remarks": ["2 of the 6 melts showed Bragg peaks at first, and ended amorphous only when cooled again, faster."]}, "run_times": ["r²SCAN+rVV10 relaxation, perturbation theory with a field and Allen–Feldman sums in our DFT code (102 atoms): 574 s on 16 vCPUs (AMD EPYC)."]}